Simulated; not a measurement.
{"series": "Si(CH3)(OC(CF3)(CHC(CF3)(O)))* → hfac* + SiCH3* (hfac is hexafluoroacetylacetonate, C5HO2F6), on the clean faces of conductors", "what_changes": "the face", "about": "These values are gathered from the members' own records, and the series may have further members that aren't given here. A pair of members is compared in the methods that have both. The methods disagree on it if two put it in opposite orders, each by more than any stated margin, and it's otherwise too close to tell if one is within that margin. Signs are counted likewise. A percentage is null where the mean size is within the margin. Agreement between methods doesn't show that they're right.", "quantities": [{"quantity": "the reaction's energy, in eV", "methods_and_checks": ["Plane-wave PAW DFT. rev-vdW-DF2 made the structures and vibrations, from starts that learned potentials proposed, and r²SCAN+rVV10, optB88-vdW and RPBE are single points on those structures. optB88-vdW is close kin to rev-vdW-DF2, so their agreement shows little, and RPBE has no dispersion, so it binds large fragments too weakly. A star marks what is adsorbed. Each fragment is alone in its cell on a clean face, where a film that grows is crowded and rough. Energies are electronic, with no zero-point energy unless they say so. Against 9 binding energies of H, O and small molecules on Ru, Rh and Ir, derived from measurements, the mean absolute error was 0.33 eV (29% of the mean size) in rev-vdW-DF2, 0.49 (43%) in r²SCAN+rVV10, 0.33 (29%) in optB88-vdW and 0.29 (25%) in RPBE. In rev-vdW-DF2, all of them were too strong. RPBE's error is mostly that of NH₃ and two alkanes, which it binds too weakly or not at all. In rev-vdW-DF2, 7 differences between them of over 0.2 eV (0.61 on average) were 25% off, and 100% had the right sign. So rev-vdW-DF2 missed our pass mark (0.2 eV and 25%, with differences under 50% off and 85% right in sign). Trends between faces are barely tested. No measured case had a halogen, a precursor or a large ligand, or was on Mo or a compound."], "members": [{"member": "Cu(111)", "rev-vdW-DF2": 0.54, "r²SCAN+rVV10": 0.62, "optB88-vdW": 0.53, "RPBE": -0.2}, {"member": "Ir(111)", "rev-vdW-DF2": 0.31, "r²SCAN+rVV10": 0.23, "optB88-vdW": 0.38, "RPBE": 0.09}, {"member": "Ru(0001)", "rev-vdW-DF2": -0.04, "r²SCAN+rVV10": -0.07, "optB88-vdW": 0.02, "RPBE": -0.17}], "agreement": {"margin": 0.05, "all methods but RPBE": {"on_each_member's_sign": {"agree": 2, "disagree": 0, "too_close_to_tell": 1}, "on_each_pair's_order": {"agree": 3, "disagree": 0}}, "all methods": {"on_each_member's_sign": {"agree": 1, "disagree": 1, "too_close_to_tell": 1}, "on_each_pair's_order": {"agree": 1, "disagree": 1, "too_close_to_tell": 1}}, "r²SCAN+rVV10 against rev-vdW-DF2": {"on_each_member's_sign": {"agree": 2, "disagree": 0, "too_close_to_tell": 1}, "on_each_pair's_order": {"agree": 3, "disagree": 0}, "mean_difference": -0.01, "mean_absolute_difference_as_percent_of_the_mean_size": 21.3, "mean_absolute_difference_in_changes_between_members_as_percent_of_their_mean_size": 27.6}, "optB88-vdW against rev-vdW-DF2": {"on_each_member's_sign": {"agree": 2, "disagree": 0, "too_close_to_tell": 1}, "on_each_pair's_order": {"agree": 3, "disagree": 0}, "mean_difference": 0.04, "mean_absolute_difference_as_percent_of_the_mean_size": 15.7, "mean_absolute_difference_in_changes_between_members_as_percent_of_their_mean_size": 13.8}, "RPBE against rev-vdW-DF2": {"on_each_member's_sign": {"agree": 1, "disagree": 1, "too_close_to_tell": 1}, "on_each_pair's_order": {"agree": 1, "disagree": 1, "too_close_to_tell": 1}, "mean_difference": -0.363, "mean_absolute_difference_as_percent_of_the_mean_size": 122.5, "mean_absolute_difference_in_changes_between_members_as_percent_of_their_mean_size": 105.2}}}, {"quantity": "the barrier, as the rise from the reactants to the highest of them, the top and the products, in eV", "methods_and_checks": ["Plane-wave PAW DFT. rev-vdW-DF2 made the structures and vibrations, from starts that learned potentials proposed, and r²SCAN+rVV10, optB88-vdW and RPBE are single points on those structures. optB88-vdW is close kin to rev-vdW-DF2, so their agreement shows little, and RPBE has no dispersion, so it binds large fragments too weakly. A star marks what is adsorbed. Each fragment is alone in its cell on a clean face, where a film that grows is crowded and rough. Energies are electronic, with no zero-point energy unless they say so. Against 15 barriers of small molecules on Ru, Rh, Ir and NiAl, derived from measurements (three are those of functionals that match molecular beams, one of them RPBE), the mean absolute error was 0.41 eV (46% of the mean size) in rev-vdW-DF2, 0.50 (55%) in r²SCAN+rVV10, 0.35 (39%) in optB88-vdW and 0.16 (18%) in RPBE. On average rev-vdW-DF2 put the 7 from the gas 0.56 eV (77%) too low, the 5 splittings on the surface 0.29 eV (31%) too low and the 3 recombinations 0.28 eV (22%) too high. In rev-vdW-DF2, 29 differences between them of over 0.2 eV (0.87 on average) were 58% off, and 86% had the right sign. So rev-vdW-DF2 missed our pass mark (0.2 eV and 25%, with differences under 50% off and 85% right in sign). RPBE met it. Trends between faces are barely tested. No measured case had a halogen, a precursor or a large ligand, or was on Mo or a silicide."], "members": [{"member": "Cu(111)", "rev-vdW-DF2": 0.56, "r²SCAN+rVV10": 0.8, "optB88-vdW": 0.53, "RPBE": 0.0}, {"member": "Ir(111)", "rev-vdW-DF2": 0.59, "r²SCAN+rVV10": 0.68, "optB88-vdW": 0.6, "RPBE": 0.3}, {"member": "Ru(0001)", "rev-vdW-DF2": 0.28, "r²SCAN+rVV10": 0.35, "optB88-vdW": 0.29, "RPBE": 0.24}], "agreement": {"margin": 0.05, "all methods but RPBE": {"on_each_member's_sign": {"agree": 3, "disagree": 0}, "on_each_pair's_order": {"agree": 2, "disagree": 1}}, "all methods": {"on_each_member's_sign": {"agree": 2, "disagree": 0, "too_close_to_tell": 1}, "on_each_pair's_order": {"agree": 1, "disagree": 2}}, "r²SCAN+rVV10 against rev-vdW-DF2": {"on_each_member's_sign": {"agree": 3, "disagree": 0}, "on_each_pair's_order": {"agree": 2, "disagree": 0, "too_close_to_tell": 1}, "mean_difference": 0.133, "mean_absolute_difference_as_percent_of_the_mean_size": 28.0, "mean_absolute_difference_in_changes_between_members_as_percent_of_their_mean_size": 54.8}, "optB88-vdW against rev-vdW-DF2": {"on_each_member's_sign": {"agree": 3, "disagree": 0}, "on_each_pair's_order": {"agree": 2, "disagree": 0, "too_close_to_tell": 1}, "mean_difference": -0.00333, "mean_absolute_difference_as_percent_of_the_mean_size": 3.5, "mean_absolute_difference_in_changes_between_members_as_percent_of_their_mean_size": 12.9}, "RPBE against rev-vdW-DF2": {"on_each_member's_sign": {"agree": 2, "disagree": 0, "too_close_to_tell": 1}, "on_each_pair's_order": {"agree": 1, "disagree": 1, "too_close_to_tell": 1}, "mean_difference": -0.297, "mean_absolute_difference_as_percent_of_the_mean_size": 62.2, "mean_absolute_difference_in_changes_between_members_as_percent_of_their_mean_size": 167.7}}}]}